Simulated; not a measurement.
{"formula": "Tb3CuSnS7", "space_group": "P6_3", "property": "point defect", "of": {"defect": "Sb on Sn's site"}, "method": {"name": "HSE06 supercell at one k-point, with the atoms held where r²SCAN left them after a search in PBEsol, and corrected for its size", "program": "VASP 6.6.1, with our DFT code for the band gap and the permittivities, and pydefect 0.10.1 for the correction"}, "notes": ["Charges from +1 to −1 were calculated, in a supercell of 48 atoms whose images lie 9.8 Å apart. There, at one mean-value k-point, away from Γ, VASP relaxed eleven defect structures with PBEsol, and then, with r²SCAN, the best at each charge that the defect held. A relaxation stops, often at its first step in the second functional, once it is predicted to gain under 4 meV more in the first or 8 meV in the second, and that gain is counted. One that runs out of steps may have up to 50 meV left. The size correction (after Kumagai and Oba) uses a static permittivity of 14.5 to 15.6 by axis.", "Only the nearest neighbours are listed, so longer bonds may be left out.", "The remaining notes are on the crystal's structure and ground state.", "Tb is calculated as trivalent, with its 4f electrons held in the core, so their moment and levels are left out. Its PAW file is pslibrary's, regenerated with an added f projector that was set by agreement with VASP.", "r²SCAN puts Cu's and Ag's filled d levels too high, so such a compound's gap is typically 0.6 to 1.1 eV too narrow, and can close.", "The ground state's values with spin–orbit coupling are our DFT code's without it, plus the changes that VASP finds in r²SCAN, since our DFT code can't add it with our PAW files that hold 4f electrons in the core."], "caution": "Some of these results are doubtful; see the notes after them.", "structure": {"cell": {"a": 9.756, "c": 6.251}, "sites": [["Tb", "6c", 0.1522, 0.3601, 0], ["Cu", "2a", 0, 0, 0.1122], ["Sn", "2b", "1/3", "2/3", 0.4342], ["S", "2b", "1/3", "2/3", 0.815], ["S", "6c", 0.0829, 0.5615, 0.2555], ["S", "6c", 0.1152, 0.2604, 0.5802]], "relaxed_in": "r²SCAN", "starting_structure": "a calculated one from the Materials Project"}, "values": {"host_band_gap_eV": 2.56, "stable_charges": [1, 0, -1], "transition_levels": [{"charges": "+1/0", "above_valence_band_eV": 1.36, "below_conduction_band_eV": 1.2}, {"charges": "0/-1", "above_valence_band_eV": 1.39, "below_conduction_band_eV": 1.17}]}, "ground_state": {"method": "r²SCAN", "program": "our DFT code", "energy_above_hull_meV_per_atom": 1, "magnetic_order_without_4f_moments": "none"}, "notes_on_the_results": {"notes": ["VASP then ran HSE06 on three of the defect's structures and on the perfect cell, with the atoms held. Those are the states that were stable in r²SCAN or might become so, and the hybrid hasn't tested any other charge. The valence-band top is the perfect cell's highest level, moved by r²SCAN's step from its k-point to the true top, and the gap of 2.6 eV is HSE06's by our DFT code. These values leave out spin–orbit coupling, which hardly changes the ground state's gap. The 4f electrons of Tb are held in the core, so any band edge, level or trapping that they would bring is left out.", "As the Fermi level rises through the gap, the defect's charge goes from +1 to 0, then −1. (+1/0) lies 1.36 eV above the valence-band top and 1.20 eV below the conduction-band bottom. (0/−1) lies 1.39 eV above the valence-band top and 1.17 eV below the conduction-band bottom.", "Counting from the valence-band top, the study from r²SCAN's energies, in the same gap, has (+1/0) at 1.27 eV; (0/−1) at 1.42 eV.", "At a charge of +1, it has 4 S at 2.37 Å, where Sn had 4 S at 2.40 Å. At a charge of 0, with one unpaired electron and 60% of the atoms' spin on two S and one Sb, it has 4 S at 2.44 to 2.56 Å, where Sn had 4 S at 2.40 Å. At a charge of −1, it has 4 S at 2.50 to 2.77 Å, where Sn had 4 S at 2.40 Å.", "The charge 0 is stable by only 0.01 eV, which is within this method's error, so it may not be stable at all. HSE06 often makes so wide a gap too narrow, by a few tenths of an eV or, in the widest, by over 2 eV, so levels may lie further from one edge or both than is given, and one just inside the true gap may be missed."], "on_the_method": {"known_error": "Twenty donors' levels were 0.13 eV from measured ones on average, but the eight deeper than 0.1 eV were 0.3 off and the worst 1.2."}}, "run_times": {"this_property": ["Our DFT code, r²SCAN single point (24 atoms, 36 k-points): 23 s on 4 vCPUs (AMD EPYC).", "Our DFT code, HSE06 single point with band energies (24 atoms, 36 k-points, bands at 1 k-point): 4.8 min on 16 vCPUs (AMD EPYC).", "Our DFT code, r²SCAN single point with band energies (24 atoms, 45 k-points, bands at 4 k-points): 35 s on 4 vCPUs (AMD EPYC).", "Our DFT code, r²SCAN DFPT Γ-point phonons, permittivity and Born charges with their ground state (24 atoms, 45 k-points, 288-point k-mesh for the field's response in a reduced basis): 32 min on 16 vCPUs (AMD EPYC).", "pydefect, finite-size charge corrections, 12 runs: 2 s each on 4 vCPUs (Intel Xeon), summing to 24 s.", "Its runs, timed or not, include those on the perfect crystal, and the semilocal search for the defect's structures."]}}